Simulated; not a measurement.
{"formula": "Hf2Cu2Zn", "space_group": "P4/mbm", "property": "plasma frequency and Fermi velocity", "method": {"name": "r²SCAN", "program": "The DFT code and BoltzTraP2 26.3.1", "known_error": "In our tests on 28 metals, its plasma frequencies missed the measured ones by 13% in the median and were mostly too high, most of all in the magnets Fe and FeSn, at 1.7 and 2.6 times the measured."}, "notes": ["BoltzTraP2 interpolated the bands from 324 irreducible k-points. The sums over the Fermi surface are at 300 K, without spin–orbit coupling. The plasma frequency is Drude's, unscreened. All electrons are taken to have one mean free path λ, which isn't calculated. Correlations that make electrons heavier are left out."], "structure": {"cell": {"a": 6.828, "c": 3.514}, "sites": [["Hf", "4g", 0.1702, 0.6702, 0], ["Cu", "4h", 0.3726, 0.8726, 0.5], ["Zn", "2b", 0, 0, 0.5]], "relaxed_in": "r²SCAN", "starting_structure": "a calculated one from the Alexandria database"}, "values": {"plasma_frequency_eV": 3.55, "rms_fermi_velocity_1e5_m_per_s": 3.63, "resistivity_times_mean_free_path_1e-16_ohm_m2": 15.2, "lowest_plasma_frequency_eV": 2.35, "highest_plasma_frequency_eV": 5.18, "resistivity_times_mean_free_path_along_best_axis_1e-16_ohm_m2": 7.55, "resistivity_times_mean_free_path_along_worst_axis_1e-16_ohm_m2": 30.7}, "ground_state": {"method": "r²SCAN", "program": "dft", "energy_above_hull_meV_per_atom": 43, "magnetic_order": "none"}, "notes_on_the_results": {"notes": ["The plasma frequency is 2.35 eV in the ab plane and 5.18 along c, with a root mean square of 3.55. On their own k-mesh, these sums have 0.60 states per eV and atom at the Fermi level.", "The resistivity times λ is 30.7 × 10⁻¹⁶ Ω m² in the ab plane and 7.55 along c, with a harmonic mean of 15.2."]}, "run_times": {"this_property": ["r²SCAN single point with band energies (10 atoms, 252 k-points, bands at 60 k-points): 24 s on 4 vCPUs (Intel Xeon).", "r²SCAN single point with band energies, 4 runs (10 atoms, 252 k-points): from 9 s (bands at 138 k-points) to 14 s (bands at 324 k-points) on 16 vCPUs (AMD EPYC), summing to 50 s.", "BoltzTraP2, band interpolation and Boltzmann transport, 3 runs (10 atoms): from 3 s (7 bands, 60 irreducible k-points) to 5 s (8 bands, 324 irreducible k-points) on 4 vCPUs (AMD EPYC), summing to 11 s.", "Together these used 16 vCPU-minutes."]}}